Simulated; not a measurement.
{"formula": "TiNb4Mn5", "space_group": "P4/mmm", "property": "phonon-limited electrical resistivity", "method": {"name": "Harmonic phonons and their coupling to the electrons by linear response in r²SCAN, without spin–orbit coupling, and then the Boltzmann equation, whose result our own script scales to the converged plasma energy", "program": "dft", "known_error": "In our tests it gave 0.35 to 1.6 times the measured resistivities of 37 compounds, and typically 0.85 times."}, "notes": ["Its metals are perfectly ordered here, and a real alloy of them may not be. The resistivity is the ordered model's. Scattering by disorder is left out, and can far outweigh the phonons', so the disordered alloy's may be many times higher.", "The mesh of phonons stands for a supercell 12 Å wide. The electrons' smearing of 0.4 eV, with which the phonons were calculated, can hide a weak charge-density wave. For the sums over the Fermi surface, the phonons and their coupling were interpolated onto a much denser mesh.", "The resistivity that is given without an axis is the inverse of the conductivity's mean over directions, the mean free path is a mean too, and the plasma energy a root mean square.", "In our tests on 20 superconductors, λ in r²SCAN was typically 1.5 times the value inferred from experiment."], "caution": "Some of these results are doubtful; see the notes after them.", "structure": {"cell": {"a": 3.036, "c": 15.151}, "sites": [["Ti", "1a", 0, 0, 0], ["Nb", "2g", 0, 0, 0.1958], ["Nb", "2g", 0, 0, 0.3986], ["Mn", "1d", 0.5, 0.5, 0.5], ["Mn", "2h", 0.5, 0.5, 0.0993], ["Mn", "2h", 0.5, 0.5, 0.2994]], "relaxed_in": "r²SCAN", "starting_structure": "a calculated one from the Alexandria database"}, "values": {"resistivity_300K_microohm_cm": 6.0, "resistivity_by_axis_300K_microohm_cm": {"a": 5.6, "c": 7.1}, "resistivity_rise_300K_percent_per_K": 0.39, "resistivity_77K_microohm_cm": 0.62, "resistivity_of_8nm_wire_along_best_of_three_axes_300K_microohm_cm": 21, "current_weighted_mean_free_path_300K_nm": 26, "drude_lifetime_300K_fs": 36, "electronic_thermal_conductivity_by_wiedemann_franz_300K_W_per_m_K": 120, "plasma_energy_eV": 4.8, "plasma_energy_by_axis_eV": {"a": 4.9, "c": 4.4}, "root_mean_square_fermi_speed_1e6_m_per_s": 0.61, "states_of_both_spins_at_fermi_level_per_eV_per_atom": 0.33, "electron_phonon_coupling_lambda": 0.14, "transport_electron_phonon_coupling": 0.13, "phonon_energy_below_which_half_of_the_transport_coupling_lies_meV": 27, "phonon_energy_below_which_half_of_the_resistivity_at_77K_lies_meV": 19}, "ground_state": {"method": "r²SCAN", "program": "dft", "energy_above_hull_meV_per_atom": 56, "magnetic_order": "none"}, "notes_on_the_results": {"notes": ["The density of states is averaged over much less than 0.1 eV, and a mean over that range differs from it.", "In μΩ cm, the resistivity is 1207 times the transport coupling, λ_tr, over the square of the plasma energy in eV, times 0.92 for how fully 300 K excites the phonons, and times 0.98 for the rest: the current favours the states that scatter least, and the bands change within kT of the Fermi level. The rise with temperature and the value at 77 K are by Ziman's formula, which at 77 K lay 10 to 80% above the full Boltzmann equation in our tests.", "The wire is a square one along a, the best of three directions at right angles, whose walls scatter every electron diffusely. Wires in other directions may differ: in our two tests on cubic metals, they gave up to 7% more in NiAl, and about twice as much in ReO₃.", "The mean free path isn't scaled to the converged plasma energy, and its convergence with the mesh for the Fermi surface wasn't checked. With an eighth of the points on the mesh for the Fermi surface, the resistivity comes out within 1%, and the wire's differs by under 1%. The full mesh's density of states is within 3% of the converged one. The phonons' own mesh wasn't refined. At q = (0, 0, 0.5), q = (0.5, 0, 0.5) and q = (0.5, 0.5, 0.5) in the reciprocal axes of the cell that is given, where a distortion would double the primitive cell, the phonons are merely interpolated, so an instability there could be missed."]}, "run_times": {"this_property": ["r²SCAN single point, 2 runs (10 atoms): 6 s (64 k-points) and 26 s (676 k-points) on 4 vCPUs (Intel Xeon).", "r²SCAN relaxation (10 atoms, 288 k-points, 3 steps): 12 s on 4 vCPUs (Intel Xeon).", "r²SCAN DFPT electron–phonon coupling with its ground state, Boltzmann resistivity and Eliashberg equations (10 atoms, 432 k-points, 16-point q-mesh, 8,192-point fine k- and q-mesh): 21 min on 60 vCPUs (Intel Xeon).", "Together these used 21 vCPU-hours."]}}